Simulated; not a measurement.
{"formula": "Ca3YCo8P8", "space_group": "P4/mmm", "property": "relaxed structure and formation energy", "method": {"name": "r²SCAN", "program": "dft", "known_error": "On magnetic metals in our tests, it missed measured formation enthalpies by 0.08 eV per atom and volumes by 2% on average. Its competing phases and elements may have used any of our builds. Put on one zero, their energies agreed within 0.13 meV per atom in nine of ten, but about one magnetic run in fifty ended in another state."}, "notes": ["A learned potential took the relaxation's first steps, and DFT finished it. No distortion of lower symmetry was looked for, except any that an order of spins or orbitals brings, so the crystal may be unstable against one.", "The hull is built from a list of measured and predicted phases of these elements, in the same method. Most of those were relaxed by a learned potential and then loosely by DFT, which in a few left the potential's cell as it was.", "In our tests the cohesive energies of 22 transition metals missed by 0.4 eV per atom on average, and a compound carries its elements' errors in proportion.", "The states at the Fermi level are averaged over about 0.1 eV.", "A label such as Ca1 counts that element's sites, in the structure's order.", "Our list of phases has no other structure of this formula, so none was compared.", "r²SCAN puts the magnetic metals Cr, Fe and Co too low in energy beside many of their compounds, so one that has been made can seem unstable, most of all where that element is among its competing phases. In our tests, the formation energies of CoSb, Co₂P, Zr₂Co, HfCo₂, FeGe, FeSi and Cr₃Si lay about 0.1 to 0.2 eV per atom above measured ones, but those of Pt's alloys with Cr or Fe (CrPt₃, FePt, FePt₃ and Fe₃Pt) lay about as far below.", "r²SCAN can give a metal moments that are too large, or that the real one lacks, and can choose the wrong order."], "caution": "Some of these results are doubtful; see the notes after them.", "values": {"formation_energy_eV_per_atom": -0.901, "energy_above_hull_meV_per_atom": 1, "cohesive_energy_eV_per_atom": 4.66, "band_gap_eV": 0.0, "states_at_fermi_level_per_eV_per_atom": 0.41, "unenhanced_sommerfeld_coefficient_mJ_per_K2_per_mol_of_atoms": 0.96, "density_g_per_cm3": 5.53, "volume_Å3_per_atom": 13.94, "magnetic_order": "ferromagnetic", "kind_of_order_is_decided_in_this_method": false, "net_moment_μB_per_formula_unit": 5.9, "dimensions_of_bonding": 3, "is_polar": false, "nearest_neighbours_Å": {"Co–P": 2.22, "Ca–P": 2.98, "Y–P": 2.98}, "neighbours": {"Ca1 and Ca2": "8 P at 2.98 to 3.00 Å [2 more P at 3.47 to 3.49 Å]", "Y": "8 P at 2.98 Å and 8 Co at 3.01 Å [2 more P at 3.45 Å]", "Co1": "4 P at 2.22 Å and 4 Co at 2.72 Å [CoP₄ tetrahedron, angles 104 to 120°]", "Co2": "4 P (2 at 2.22 and 2 at 2.23 Å), 4 Co at 2.72 Å and 2 Y at 3.01 Å [CoP₄ tetrahedron, angles 105 to 120°]", "P1, P2 and P3": "4 Co at 2.22 to 2.23 Å, 1 P at 2.50 to 2.55 Å and 4 Ca at 2.98 to 3.00 Å", "P4": "4 Co at 2.22 Å, 1 P at 2.44 Å and 4 Y at 2.98 Å"}, "shortest_distances_of_other_pairs_Å": {"Ca–Co": 3.05, "Ca–Ca": 3.84, "Y–Y": 3.84}, "lowest_mixture_of_other_formulas": [{"formula": "CaCo2P2", "space_group": "I4/mmm", "share_of_atoms": 0.667, "formation_energy_eV_per_atom": -0.858, "structure_is_from": "the Materials Project"}, {"formula": "CaY3Co8P8", "space_group": "P4/mmm", "share_of_atoms": 0.333, "formation_energy_eV_per_atom": -0.989, "structure_is_by_analogy": true}], "energy_above_that_mixture_meV_per_atom": 1}, "structure": {"cell": {"a": 3.842, "c": 18.882}, "sites": [["Ca", "1a", 0, 0, 0], ["Ca", "2h", 0.5, 0.5, 0.2517], ["Y", "1b", 0, 0, 0.5], ["Co", "4i", 0, 0.5, 0.1259], ["Co", "4i", 0, 0.5, 0.377], ["P", "2g", 0, 0, 0.1847], ["P", "2g", 0, 0, 0.3172], ["P", "2h", 0.5, 0.5, 0.0674], ["P", "2h", 0.5, 0.5, 0.4354]], "relaxed_in": "r²SCAN", "before_relaxation": {"source": "a guess, made by putting other elements into another crystal's structure, and relaxing or resizing it with learned potentials", "space_group": "P4/mmm", "cell": {"a": 3.836, "c": 19.066}, "sites": [["Ca", "1a", 0, 0, 0], ["Ca", "2h", 0.5, 0.5, 0.2525], ["Y", "1b", 0, 0, 0.5], ["Co", "4i", 0, 0.5, 0.1263], ["Co", "4i", 0, 0.5, 0.3781], ["P", "2g", 0, 0, 0.1847], ["P", "2g", 0, 0, 0.3191], ["P", "2h", 0.5, 0.5, 0.0682], ["P", "2h", 0.5, 0.5, 0.4366]]}}, "notes_on_the_results": {"notes": ["Through its 8 P, each Ca shares faces with 4 Ca, edges with 4 Ca and 8 Co, and corners with 16 Co. Through its 8 P, Y shares faces with 4 Y, edges with 4 Y and 8 Co, and corners with 16 Co. Through its 4 P, Co1 shares edges with 4 Ca and 4 Co, and corners with 8 Ca and 4 Co (Co–P–Co 120°). Through its 4 P, Co2 shares edges with 2 Ca, 2 Y and 4 Co, and corners with 4 Ca, 4 Y and 4 Co (Co–P–Co 119 to 120°).", "The formation energy is relative to fcc Ca, hcp Y (ferromagnetic in r²SCAN, unlike the real metal; the moments lower that metal by about 40 meV per Y atom), ferromagnetic fcc Co (lower in r²SCAN than its usual form) and black P (measured enthalpies usually start from red P or else from white P, which lies higher).", "The relaxed crystal is itself among the listed phases, one built by analogy with a form of La₃PrCo₈P₈.", "The magnetic order is undecided, since the lowest states are too close to rank with confidence."]}, "run_times": {"relaxation_and_ground_state": ["The learned potential PET-OMat, first guess at the structure, which DFT may not use (20 atoms): 12 s on 4 vCPUs (AMD EPYC).", "r²SCAN single point, 2 runs (20 atoms): 20 s (36 k-points, spin-polarised) and 25 s (196 k-points, light settings) on 4 vCPUs (AMD EPYC).", "r²SCAN single point, 57 runs (spin-polarised): from 12 s (20 atoms, 196 k-points, light settings) to 2.1 min (80 atoms, 64 k-points, light settings) on 16 vCPUs (AMD EPYC), summing to 35 min.", "r²SCAN relaxation, 7 runs (spin-polarised): from 18 s (20 atoms, 144 k-points, 5 steps) to 89 s (40 atoms, 64 k-points, 5 steps) on 16 vCPUs (AMD EPYC), summing to 6.2 min.", "r²SCAN single point, 10 runs (spin-polarised, light settings): from 49 s to 7.3 min (both of those: 20 atoms, 196 k-points) on 16 vCPUs (AMD EPYC), summing to 22 min.", "r²SCAN single point with band energies (20 atoms, 324 k-points, bands at 111 k-points, spin-polarised): 43 s on 16 vCPUs (AMD EPYC).", "Together these used 17 vCPU-hours."]}}